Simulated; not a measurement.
{"formula": "InGa2As3", "space_group": "Cc", "property": "piezoelectric response", "method": {"name": "r²SCAN+rVV10, from the Berry phases and stresses of strained cells, the Born charges and the vibrations at Γ, at 0 K, with the response to a field in r²SCAN", "program": "dft", "known_error": "In our tests of r²SCAN on three crystals like wurtzite, d₃₃ was 2 to 20% from the measured one, and a soft crystal's coefficients, or those whose electrons' and atoms' parts largely cancel, can be much further off."}, "notes": ["The coefficients are the independent ones of one domain, in Voigt's notation, with x along a and y in the plane of a and b. e is for a held strain, and d for a free crystal. Both change sign in the inverted crystal."], "caution": "Some of these results are doubtful; see the notes after them.", "values": {"largest_longitudinal_e_C_per_m2": 0.17, "largest_longitudinal_d_pC_per_N": 1.7, "largest_shear_d_pC_per_N": 3.0, "size_of_hydrostatic_d_pC_per_N": 0.0, "largest_longitudinal_g_mV_m_per_N": 13.4, "largest_thickness_coupling_k2_percent": 0.2, "largest_shear_thickness_coupling_k2_percent": 0.4, "largest_clamped_film_e31f_C_per_m2": 0.16, "largest_harvesting_figure_GPa": 0.19, "e_C_per_m2": {"e11": -0.12, "e12": 0.12, "e13": 0.0, "e15": -0.09, "e24": -0.08, "e26": 0.11, "e31": -0.09, "e32": -0.1, "e33": 0.17, "e35": 0.0}, "d_pC_per_N": {"d11": -1.1, "d12": 1.1, "d13": 0.0, "d15": -1.9, "d24": -1.7, "d26": 2.2, "d31": -0.8, "d32": -0.9, "d33": 1.7, "d35": -0.1}, "elastic_constants_GPa": {"C11": 130, "C12": 43.7, "C13": 34.4, "C22": 131, "C23": 34.8, "C33": 137, "C44": 35.6, "C55": 34.9, "C66": 43.5, "C15": 11.9, "C25": -11.5, "C35": 0.2, "C46": -11.6}}, "structure": {"cell": {"a": 7.085, "b": 12.295, "c": 7.073, "beta": 109.27}, "sites": [["In", "4a", 0, 0.086, 0], ["Ga", "4a", 0.0003, 0.417, -0.0001], ["Ga", "4a", 0.4992, 0.246, -0.0006], ["As", "4a", 0.364, 0.4071, 0.1102], ["As", "4a", 0.3675, 0.2399, 0.6302], ["As", "4a", 0.3918, 0.0817, 0.1321]], "relaxed_in": "r²SCAN+rVV10", "starting_structure": "a calculated one from the Alexandria database"}, "ground_state": {"method": "r²SCAN+rVV10", "program": "dft", "energy_above_hull_meV_per_atom": 11, "magnetic_order": "none"}, "notes_on_the_results": {"notes": ["The longitudinal e is largest in size along (x, y, z) = (0.00, 0.00, 1.00), at +0.17 C/m². Of that, +0.95 comes from the electrons with the atoms held, and −0.78 from the atoms' shifts.", "A plate's most nearly longitudinal thickness vibration has a coupling k² of up to 0.2%, with the plate's normal along (x, y, z) = (0.00, 0.00, 1.00). Along it, the static permittivity with the cell held is 14.3, and the stiffness against stretching is 137 GPa. A shear thickness vibration's k² is up to 0.4%, with the normal along (x, y, z) = (−0.28, 0.50, 0.82). Its motion is along (x, y, z) = (−0.41, 0.71, −0.58), with an e of 0.15 C/m² in size and a stiffness at zero field of 51.8 GPa. The static permittivity along that normal is 14.3.", "In a film that its substrate holds in the plane, the transverse coefficient e₃₁,f, which is the charge on its faces for a stretch in the plane, is up to 0.16 C/m² in size, with the film's normal along (x, y, z) = (−0.82, 0.00, 0.57). With that normal, e₃₁,f is +0.16 C/m² for a stretch along (x, y, z) = (0.57, 0.00, 0.82), against −0.15 for one across that. Of the +0.16, +0.82 comes from the electrons with the atoms held, and −0.66 from the atoms' shifts. The harvesting figure e₃₁,f²/ε is up to 0.19 GPa, with the normal along (x, y, z) = (−0.82, 0.00, 0.57), where the film's relative permittivity is 14.3.", "In size, the largest longitudinal d is 1.7 pC/N, along (x, y, z) = (0.00, 0.00, 1.00). The largest voltage coefficient g of a plate with electrodes on its faces, which is d over the free crystal's permittivity, both along its normal, is 13.4 mV m/N, along (x, y, z) = (−0.01, 0.00, 1.00). The largest shear coefficient of any cut is 3.0 pC/N in size, with the field along (x, y, z) = (−0.81, 0.00, 0.58), and the shear in the plane normal to the field. The hydrostatic coefficient, which is the polarisation that an equal pressure on all sides gives, is 0.0 pC/N in size.", "The electrons' and the atoms' parts largely cancel, so e and the figures that follow from it are rough.", "The remaining notes are on the crystal's structure and ground state.", "At its size, the gap in r²SCAN+rVV10 is typically 20 to 40% too narrow, by our tests, and can be under half the real one."]}, "run_times": {"this_property": ["r²SCAN+rVV10 finite-difference Γ-point phonons with their ground state (12 atoms, 135 k-points): 7.6 min on 16 vCPUs (AMD EPYC).", "r²SCAN DFPT permittivity and Born charges with their ground state (12 atoms, 135 k-points, further k-points of its own for the field's response): 2.9 min on 16 vCPUs (AMD EPYC).", "r²SCAN+rVV10 single point with Berry-phase polarisation, 9 runs (12 atoms, 7×7×7 k-mesh): 1.9 to 3.3 min each on 16 vCPUs (AMD EPYC), summing to 22 min.", "Together these used 8.8 vCPU-hours."]}}